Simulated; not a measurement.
{"defect": "Fe in place of Ga", "place": "0.4 Å into the amorphous InGaZnO₄ from interface 2, amorphous InGaZnO₄ over amorphous Al₂O₃", "stack": "amorphous Al₂O₃ on amorphous InGaZnO₄", "series": ["an impurity on one Ga site of amorphous InGaZnO₄ (at atom Ga9) in a stack of amorphous Al₂O₃ on amorphous InGaZnO₄, by its element"], "model": "The clean cell has 270 atoms and is 11.0 × 11.0 Å in the plane. It repeats 14 Å of amorphous InGaZnO₄ and 11 Å of amorphous Al₂O₃, with no vacuum. The periodic stack has 14 Å of amorphous InGaZnO₄ and 11 Å of amorphous Al₂O₃, with two abrupt interfaces and no hydrogen. Both glasses were melted and quenched together, with walls to keep their cations from mixing, on the learned potential NEP89, and then annealed on the learned potential PET-MAD, while a restraint kept the layers from polarising along the normal. This one was chosen from 8 that r²SCAN relaxed, by their energies, gaps, built-in fields and odd coordinations. r²SCAN aged it by keeping whichever of 630 local disturbances lowered it, and relaxed its atoms and its period at a fixed area. The disorder of so small a cell leaves a built-in field of about 0.4 V/nm in the amorphous InGaZnO₄, in r²SCAN. It is one model of many possible local structures.", "method": "Plane-wave PAW DFT in our DFT code, with waves that fade out about a cutoff of 510 eV and end at 561, the one k-point (¼, ¼, ¼) and 0.01 eV of Gaussian smearing. The meta-GGA r²SCAN and the screened hybrid HSE06 each relaxed all the atoms, at a fixed lattice. The learned potential PET-MAD, which knows no charge, relaxed 46 starts near this site and proposed 13 forms. Rough neutral single points, and then the relaxed states' orbitals, suggested which charges could be stable with the Fermi level between about -0.1 and 4.2 eV on HSE06's scale below. No charge past ±4 was tried, nor past ±2 in a cell that differs from the clean one only by an O atom or an added H. r²SCAN relaxed the likeliest forms, and some that were built by rule, with the charge +4, +3, +2, +1, 0, −1 or −2. In each charge that it held, it also relaxed any new form among the lowest two that another learned potential found from those forms and 32 or more distortions. That search had two rounds, whose starts and forms are counted together, repeats included. The second had more and other distortions, and handed up to twice as many forms to r²SCAN. HSE06 relaxed the lowest of them and further starts, with the charge +2, +1, 0, −1 or −2. Each charge's lowest state was then solved again, in every functional, with a free spin and a search for lower electronic states. A charge counts only if it stays at the defect. Its periodic images are removed by this study's own solution of Komsa and Pasquarello's model, with a Gaussian charge and a fitted dipole between layers of calculated permittivity, lined up at the far atoms. As a check, HSE06 relaxed each state again in a cell of twice the area, without that search. A layer's band edges are calculated apart, in the same functional on a k-mesh, and lined up by the potential at its inner atoms. They are the bulk material's, and lack a thin layer's confinement, though a monolayer's are those of the lone sheet. A crystal's have r²SCAN's shift from spin–orbit coupling, which nothing else has, and a glass's lie in the tails of its bands. No energy has vibrations or temperature.", "known_errors": "Against 10 measured levels of dangling bonds at Si and SiC under SiO₂, HSE06 was 0.58 eV off on average (28% of the gap). That failed our check, as it did no better between like cases than predicting no change. On Si its +1/0 levels were on average 0.31 eV too low (28%), and its 0/−1 levels 0.13 eV too high (12%). On SiC those of a C adatom over a second-layer C, which may not be the measured centre, were 2.01 eV too high (62%). Against 46 measured levels of main-group defects in bulk crystals, placed in the middle of such stacks' channels, HSE06 gave a value for 43, and was 0.13 eV off on average (7% of the gap). That missed our marks, but beat predicting no change between like cases. Against 24 measured levels of transition metals placed likewise, HSE06 was 0.18 eV off on average (13% of the gap). That passed our check. Against 9 measured levels in insulators, which are less surely assigned, HSE06 gave a value for 7, and was 0.54 eV off on average (8% of the insulator's calculated gap), mostly too low. That missed our marks, but beat predicting no change between like cases. Against 36 measured valence offsets at insulators, HSE06 was 0.73 eV off on average (36% of their size), mostly too low. That missed our marks, but beat predicting no change between like cases. HSE06's isotropic hyperfine couplings were a median of 22% from 9 measured ones. That missed our marks, but beat predicting no change between like cases. This stack's HSE06 barrier for holes from amorphous InGaZnO₄ into amorphous Al₂O₃, as a mean over its interfaces, is 1.21 eV (127%) under one laboratory's measurement, and has the opposite sign, so which side's band edge is the higher is probably wrong here. A 4×4 k-mesh moved r²SCAN's formation energies of seven defects by up to 0.03 eV (about 1%) in a stack on Si that is 12 Å wide, and a Si vacancy's by 0.18 eV (about 5%) in one of 11 Å. The search for forms had one round unless the method says two, and it can miss a lower one, above all in a glass. After one round, a harder search put some charge over 0.1 eV lower in r²SCAN in 18 of 70 random defects, by 0.55 eV on average (19% of those formation energies) and up to 1.3. After two, a third round did so in 8 of 50 others, by 0.47 eV on average (23% of those formation energies) and up to 1.0. A state with fewer than two unpaired electrons had our DFT code's light search for lower electronic states, and its standard one lowered none of 180 such states. In 139 defects, VASP's r²SCAN levels on the same structures differed by 0.02 eV on average (0.8% of the first layer's HSE06 gap).", "notes": ["A level within about 1 eV of an edge of amorphous InGaZnO₄ may be that of a carrier which the glass traps by itself, beside the defect.", "In HSE06 the valence band of amorphous Al₂O₃ reaches into the gap of amorphous InGaZnO₄, to 0.13 eV, so a level or a Fermi level under that lies in that band.", "At a level outside the gap of amorphous InGaZnO₄, one of the two charges would in time give its carrier to those bands. It stays at the defect here, since this thin cell's gap is wider or its own atoms hold it."], "conventions": "Edges, levels and orbitals count from each functional's own valence edge of amorphous InGaZnO₄, where that layer comes nearest to the defect. A formation energy has the Fermi level there, and exchanges atoms with bcc Fe and α-Ga. A solid element has its r²SCAN structure, a dense k-mesh, and no spin unless it's Cr, Mn, Fe, Co or Ni. A hybrid's energy for a metal is a doubtful zero, as the program often warned there of an unstable state, and its search lowered Co and Ni by 0.1 to 0.3 eV an atom. Atoms keep their numbers in the clean stack. The near atoms' places count from the defect's centre, with z across the layers. Each is at its periodic image nearest that, so a bond may cross the cell's edge. An IAO charge is an atom's charge in our DFT code's intrinsic atomic orbitals. A distortion includes any shift of whole layers against each other, which so small a cell can exaggerate.", "the_site_in_the_clean_stack_in_HSE06": {"atoms": [{"atom": "Ga9", "bonds_angstrom": ["O 1.860", "O 1.880", "O 2.010", "O 2.024", "O 2.110"], "iao_charge": 1.07}]}, "band_edges_eV": {"HSE06": {"amorphous InGaZnO₄": {"valence": 0.0, "conduction": 2.62}, "amorphous Al₂O₃": {"valence": 0.13, "conduction": 5.57}}, "HISS": {"amorphous InGaZnO₄": {"valence": 0.0, "conduction": 3.55}, "amorphous Al₂O₃": {"valence": 0.06, "conduction": 6.57}}, "TASK": {"amorphous InGaZnO₄": {"valence": 0.0, "conduction": 2.47}, "amorphous Al₂O₃": {"valence": 0.02, "conduction": 6.14}}, "r²SCAN": {"amorphous InGaZnO₄": {"valence": 0.0, "conduction": 1.51}, "amorphous Al₂O₃": {"valence": 0.1, "conduction": 4.47}}}, "lowest held charges as the Fermi level rises through the gap of amorphous InGaZnO₄": {"HSE06": ["+1", "0"], "HISS": ["+1", "0", "−1"], "TASK": ["+1", "0"], "r²SCAN": ["+1", "0"]}, "charge_transition_levels": [{"charges": "+1/0", "eV": {"HSE06": 1.14, "HISS": 1.25, "TASK": 0.49, "r²SCAN": 0.91}, "against amorphous InGaZnO₄": {"in the gap": ["HSE06", "HISS", "TASK", "r²SCAN"]}, "in_HSE06": {"both_charges_can_be_the_lowest": true, "mass_weighted_distortion_angstrom_root_u": 13.3, "note": "The two charges differ in their bonds, so the distortion and any relaxation energy include that rebonding, which may have a barrier.", "note_on_the_distortion": "Its largest move is In37's, about 7 Å from the defect, and may be a rearrangement of the stack's own. The atoms within 5 Å of the defect give 3.2 Å√u.", "from the edges of amorphous InGaZnO₄, eV": {"over_valence": 1.14, "under_conduction": 1.49}, "from the edges of amorphous Al₂O₃, eV": {"over_valence": 1.01, "under_conduction": 4.43}, "at the fixed atoms of charge +1": {"vertical_level_eV": 2.6, "relaxation_energy_eV": 1.47}, "eV in a cell of twice the area": 1.08}}, {"charges": "0/−1", "eV": {"HSE06": 2.92, "HISS": 3.18, "TASK": 2.92, "r²SCAN": 2.28}, "against amorphous InGaZnO₄": {"over the conduction edge": ["HSE06", "TASK", "r²SCAN"], "in the gap": ["HISS"]}, "in_HSE06": {"both_charges_can_be_the_lowest": true, "mass_weighted_distortion_angstrom_root_u": 6.6, "note": "The two charges differ in their bonds, so the distortion and any relaxation energy include that rebonding, which may have a barrier.", "from the edges of amorphous InGaZnO₄, eV": {"over_valence": 2.92, "under_conduction": -0.3}, "from the edges of amorphous Al₂O₃, eV": {"over_valence": 2.79, "under_conduction": 2.64}, "at the fixed atoms of charge −1": {"vertical_level_eV": 1.36, "relaxation_energy_eV": 1.56}, "eV in a cell of twice the area": 2.98}}], "U = E(q+1) + E(q−1) − 2E(q), in eV, by q": {"0": {"HSE06": 1.78, "HISS": 1.94, "TASK": 2.43, "r²SCAN": 1.36}}, "charge_states": [{"charge": "+1", "formation_energy_eV": {"HSE06": -0.72, "HISS": -1.03, "r²SCAN": 0.08}, "in_HSE06": {"net_spin_moment_mu_B": 4, "atoms": [{"atom": "Fe271", "bonds_angstrom": {"O128": 1.742, "O93": 1.752, "O92": 2.001, "O89": 2.004, "O97": 2.163}, "iao_charge": 1.77}, {"atom": "In22", "bonds_angstrom": {"O231": 2.055, "O203": 2.075, "O131": 2.122, "O64": 2.162, "O77": 2.223}, "iao_charge": 1.25, "iao_charge_in_the_clean_stack": 1.23}, {"atom": "O65", "bonds_angstrom": {"Ga19": 1.816, "Zn46": 1.951, "In35": 2.262}, "bond_angles_degrees": [100.3, 124.2, 134.6], "iao_charge": -0.99, "iao_charge_in_the_clean_stack": -0.95}, {"atom": "In37", "bonds_angstrom": {"O203": 2.066, "O261": 2.1, "O242": 2.119, "O68": 2.204, "O218": 2.419}, "iao_charge": 1.2, "iao_charge_in_the_clean_stack": 1.18}, {"atom": "O100", "bonds_angstrom": {"Ga15": 1.811, "Zn45": 1.998, "Zn57": 2.024}, "bond_angles_degrees": [99.6, 105.6, 141.3], "iao_charge": -1.07, "iao_charge_in_the_clean_stack": -1.0}, {"atom": "In39", "bonds_angstrom": {"O102": 2.061, "O70": 2.097, "O218": 2.104, "O261": 2.215, "O117": 2.219}, "iao_charge": 1.24, "iao_charge_in_the_clean_stack": 1.25}, {"atom": "O72", "bonds_angstrom": {"Ga1": 1.845, "Ga2": 1.889, "In21": 2.384}, "bond_angles_degrees": [111.8, 115.2, 116.2], "iao_charge": -0.8, "iao_charge_in_the_clean_stack": -0.8}], "new_bonds_angstrom": {"In21–O72": 2.38, "In37–O218": 2.42, "In39–O117": 2.22, "O89–Fe271": 2.0, "O92–Fe271": 2.0, "O93–Fe271": 1.75, "O97–Fe271": 2.16, "O128–Fe271": 1.74}, "broken_bonds_angstrom": {"In22–O65": 3.11, "In37–O100": 2.99, "In39–O72": 3.25}, "largest_move_of_a_host_atom_angstrom": {"within 5 Å": 0.32, "beyond": 0.72}, "hirshfeld_spins": {"Fe271": 3.47}, "hyperfine_couplings_MHz": [{"atom": "O97", "isotope": "O-17", "isotropic": -15.1, "principal_values": [-23.4, -11.4, -10.6]}, {"atom": "O128", "isotope": "O-17", "isotropic": -8.8, "principal_values": [-19.6, -12.2, 5.4]}, {"atom": "O93", "isotope": "O-17", "isotropic": -7.8, "principal_values": [-17.6, -13.1, 7.4]}, {"atom": "Fe271", "isotope": "Fe-57", "isotropic": -10.8, "principal_values": [-14.7, -13.4, -4.3]}], "localised_orbitals": [{"eV": 2.26, "spin": "up", "filling": 0.0, "share_on_the_near_atoms": 0.91, "largest_shares": {"Fe271": 0.37, "O128": 0.18, "O93": 0.18, "O92": 0.08}}, {"eV": 2.94, "spin": "down", "filling": 0.0, "share_on_the_near_atoms": 0.97, "largest_shares": {"Fe271": 0.77}}, {"eV": 3.04, "spin": "down", "filling": 0.0, "share_on_the_near_atoms": 0.96, "largest_shares": {"Fe271": 0.76}}], "included_correction_for_periodic_images_eV": 0.04, "near_atoms_angstrom": {"Fe271": [-0.05, -0.01, -0.02], "O128": [0.81, -0.97, 1.15], "O93": [0.6, 1.48, 0.63], "O92": [-0.72, -1.69, -0.86], "O89": [-1.57, 0.9, -0.96], "O97": [1.07, -0.17, -1.86], "O96": [-2.28, -0.47, 0.79], "Al143": [-2.51, -1.03, -1.05], "Al187": [0.48, -1.96, -2.19], "Ga5": [-2.55, 1.62, 0.69], "Zn51": [2.8, -0.87, 1.21], "Al170": [2.84, 0.21, -1.71], "Zn48": [0.16, 2.12, 2.61], "Zn45": [0.62, -0.9, 3.18], "Al160": [-1.66, 2.06, -2.34], "O252": [3.32, -1.16, -0.71], "O121": [-1.86, 1.88, 2.48], "Ga19": [-2.4, -1.64, 2.17], "Zn46": [-1.48, -3.58, 0.23], "O131": [-1.01, -1.84, 3.34], "O65": [-2.69, -3.38, 1.74], "O77": [0.62, -4.29, 2.24], "Ga15": [2.18, -3.47, 2.74], "O100": [1.89, -2.21, 4.0], "In22": [-0.62, -3.81, 4.01], "Zn57": [2.88, -0.97, 5.26], "O64": [-1.59, -2.8, 5.66], "In35": [-3.89, -4.81, 3.02], "O231": [-2.09, -5.25, 3.94], "O242": [1.49, -1.23, 6.73], "O203": [0.68, -4.55, 5.45], "In37": [1.7, -3.34, 6.77], "In21": [0.51, 4.51, 6.29], "O68": [3.75, -4.06, 6.37], "O261": [0.13, -3.34, 8.16], "O218": [2.65, -2.74, 8.92], "O72": [1.96, 5.2, 8.06], "Ga1": [3.69, 5.44, 7.47], "O70": [-0.32, -1.93, 10.31], "Ga2": [1.75, 4.25, 9.68], "In39": [1.1, -3.46, 10.14], "O102": [1.5, -5.34, 10.9], "O117": [1.84, -2.68, 12.08]}}, "change of HSE06's formation energy in a cell of twice the area, eV": 0.06, "higher_forms_without_the_electronic_search": {"r²SCAN": [{"eV_higher": 0.85, "net_spin_moment_mu_B": 2, "new_bonds_angstrom": {"In37–O218": 2.42, "In39–O117": 2.23, "O89–Fe271": 2.01, "O92–Fe271": 2.0, "O93–Fe271": 1.85, "O96–Fe271": 2.26, "O97–Fe271": 1.9, "O128–Fe271": 1.74, "Al165–O269": 2.04}, "broken_bonds_angstrom": {"In22–O65": 3.08, "In37–O100": 2.89, "In39–O72": 3.21, "Al162–O269": 2.62}}, {"eV_higher": 2.09, "net_spin_moment_mu_B": 0, "new_bonds_angstrom": {"In37–O218": 2.42, "In39–O117": 2.23, "O89–Fe271": 1.97, "O92–Fe271": 2.16, "O93–Fe271": 1.73, "O97–Fe271": 1.87, "O128–Fe271": 1.73, "Al165–O269": 2.09}, "broken_bonds_angstrom": {"In22–O65": 3.01, "In37–O100": 2.95, "In39–O72": 3.21, "Al162–O269": 2.55}}, {"eV_higher": 2.18, "net_spin_moment_mu_B": 0, "new_bonds_angstrom": {"O89–Fe271": 1.97, "O92–Fe271": 2.17, "O93–Fe271": 1.73, "O97–Fe271": 1.87, "O128–Fe271": 1.73, "Al165–O269": 2.08}, "broken_bonds_angstrom": {"Al162–O269": 2.56}}, {"eV_higher": 2.22, "net_spin_moment_mu_B": 0, "new_bonds_angstrom": {"In37–O218": 2.48, "In39–O117": 2.23, "O89–Fe271": 2.17, "O92–Fe271": 1.88, "O93–Fe271": 1.72, "O96–Fe271": 1.93, "O128–Fe271": 1.72, "Al170–O222": 2.2}, "broken_bonds_angstrom": {"In22–O65": 2.79, "In26–O93": 2.74, "In37–O100": 2.77, "In39–O72": 3.2, "Zn46–O92": 2.87, "Al165–O222": 2.7}}]}}, {"charge": "0", "formation_energy_eV": {"HSE06": 0.42, "HISS": 0.22, "r²SCAN": 1.0}, "in_HSE06": {"net_spin_moment_mu_B": 5, "atoms": [{"atom": "Fe271", "bonds_angstrom": {"O128": 1.869, "O93": 1.883, "O89": 2.116, "O97": 2.13, "O92": 2.137}, "iao_charge": 1.81}], "new_bonds_angstrom": {"O89–Fe271": 2.12, "O92–Fe271": 2.14, "O93–Fe271": 1.88, "O97–Fe271": 2.13, "O128–Fe271": 1.87}, "largest_move_of_a_host_atom_angstrom": {"within 5 Å": 0.13, "beyond": 0.05}, "hirshfeld_spins": {"Fe271": 4.19}, "hyperfine_couplings_MHz": [{"atom": "Fe271", "isotope": "Fe-57", "isotropic": -19.8, "principal_values": [-20.2, -19.7, -19.4]}, {"atom": "O128", "isotope": "O-17", "isotropic": -15.5, "principal_values": [-20.2, -14.7, -11.5]}, {"atom": "O93", "isotope": "O-17", "isotropic": -14.6, "principal_values": [-18.4, -13.0, -12.3]}, {"atom": "O97", "isotope": "O-17", "isotropic": -10.6, "principal_values": [-15.8, -8.2, -7.8]}], "localised_orbitals": [{"eV": 3.87, "spin": "down", "filling": 0.0, "share_on_the_near_atoms": 0.97, "largest_shares": {"Fe271": 0.81}}, {"eV": 3.97, "spin": "down", "filling": 0.0, "share_on_the_near_atoms": 0.95, "largest_shares": {"Fe271": 0.81}}, {"eV": 4.19, "spin": "down", "filling": 0.0, "share_on_the_near_atoms": 0.45, "largest_shares": {"Fe271": 0.33}}], "included_correction_for_periodic_images_eV": 0.0, "near_atoms_angstrom": {"Fe271": [0.0, 0.0, 0.0], "O128": [0.84, -1.07, 1.28], "O93": [0.74, 1.57, 0.72], "O89": [-1.64, 0.92, -0.97], "O97": [1.05, -0.18, -1.84], "O92": [-0.75, -1.8, -0.87], "O96": [-2.28, -0.49, 0.78], "Al143": [-2.52, -1.05, -1.03], "Al187": [0.46, -1.97, -2.17], "Ga5": [-2.56, 1.62, 0.64], "Zn51": [2.75, -0.84, 1.23], "Al170": [2.82, 0.22, -1.7], "Zn48": [0.2, 2.1, 2.58], "Zn45": [0.64, -0.88, 3.19], "Al160": [-1.7, 2.06, -2.35], "O252": [3.3, -1.14, -0.69], "O121": [-1.87, 1.87, 2.45]}}, "change of HSE06's formation energy in a cell of twice the area, eV": 0.0, "higher_forms_without_the_electronic_search": {"r²SCAN": [{"eV_higher": 0.37, "net_spin_moment_mu_B": 5, "new_bonds_angstrom": {"O89–Fe271": 2.02, "O92–Fe271": 2.11, "O93–Al170": 1.98, "O93–Fe271": 1.87, "O97–Fe271": 2.13, "O128–Fe271": 1.87, "Al170–O222": 2.12}, "broken_bonds_angstrom": {"Zn48–O93": 3.46, "Al165–O222": 2.7}}, {"eV_higher": 0.43, "net_spin_moment_mu_B": 3, "new_bonds_angstrom": {"O89–Fe271": 2.04, "O92–Fe271": 2.04, "O93–Fe271": 1.87, "O97–Fe271": 2.32, "O128–Fe271": 1.78}}, {"eV_higher": 0.52, "net_spin_moment_mu_B": 5, "new_bonds_angstrom": {"Ga5–O93": 2.05, "O89–Fe271": 2.17, "O92–Fe271": 2.09, "O93–Fe271": 1.88, "O96–Fe271": 2.31, "O97–Fe271": 2.19, "O128–Fe271": 1.85}, "broken_bonds_angstrom": {"In26–O93": 3.24}}, {"eV_higher": 1.03, "net_spin_moment_mu_B": 1, "new_bonds_angstrom": {"O89–Fe271": 2.06, "O92–Fe271": 2.03, "O93–Fe271": 1.85, "O97–Fe271": 2.18, "O128–Fe271": 1.81}}]}}, {"charge": "−1", "formation_energy_eV": {"HSE06": 3.34, "HISS": 3.4, "r²SCAN": 3.27}, "in_HSE06": {"net_spin_moment_mu_B": 4, "atoms": [{"atom": "Fe271", "bonds_angstrom": {"O93": 1.911, "O92": 2.084, "O128": 2.24, "O89": 2.31, "O97": 2.368}, "iao_charge": 1.37}, {"atom": "Ga15", "bonds_angstrom": {"O77": 1.834, "O88": 1.839, "O100": 1.878, "O128": 2.021}, "bond_angles_degrees": [86.7, 92.1, 94.0, 115.2, 121.6, 123.1], "iao_charge": 0.96, "iao_charge_in_the_clean_stack": 0.98}, {"atom": "O63", "bonds_angstrom": {"Ga20": 1.876, "Zn49": 1.951, "Zn52": 1.96}, "bond_angles_degrees": [102.2, 106.6, 115.0], "iao_charge": -1.05, "iao_charge_in_the_clean_stack": -1.0}], "new_bonds_angstrom": {"Ga15–O128": 2.02, "Zn49–O88": 2.22, "O89–Fe271": 2.31, "O92–Fe271": 2.08, "O93–Fe271": 1.91, "O97–Fe271": 2.37, "O128–Fe271": 2.24}, "broken_bonds_angstrom": {"Ga15–O63": 2.3}, "largest_move_of_a_host_atom_angstrom": {"within 5 Å": 0.6, "beyond": 0.22}, "hirshfeld_spins": {"Fe271": 3.65}, "hyperfine_couplings_MHz": [{"atom": "Fe271", "isotope": "Fe-57", "isotropic": -18.6, "principal_values": [-27.1, -21.4, -7.4]}, {"atom": "O128", "isotope": "O-17", "isotropic": -11.5, "principal_values": [-15.0, -10.0, -9.6]}, {"atom": "O97", "isotope": "O-17", "isotropic": -8.1, "principal_values": [-11.6, -6.5, -6.2]}, {"atom": "O89", "isotope": "O-17", "isotropic": -7.7, "principal_values": [-11.0, -6.3, -5.7]}], "localised_orbitals": [{"eV": 0.9, "spin": "up", "filling": 1.0, "share_on_the_near_atoms": 0.84, "largest_shares": {"Fe271": 0.37, "O93": 0.14, "O128": 0.13, "O92": 0.1}}, {"eV": 1.89, "spin": "down", "filling": 1.0, "share_on_the_near_atoms": 0.98, "largest_shares": {"Fe271": 0.88}}], "included_correction_for_periodic_images_eV": 0.05, "near_atoms_angstrom": {"Fe271": [0.03, -0.11, 0.13], "O93": [0.96, 1.36, 0.92], "O92": [-0.69, -1.8, -0.84], "O89": [-1.71, 0.91, -1.0], "O97": [1.11, -0.19, -1.97], "O128": [1.08, -1.44, 1.59], "O96": [-2.3, -0.5, 0.79], "Al143": [-2.48, -1.01, -1.02], "Al187": [0.5, -1.93, -2.17], "Ga5": [-2.54, 1.62, 0.63], "Zn51": [2.8, -0.75, 1.2], "Al170": [2.83, 0.26, -1.72], "Zn48": [0.23, 2.11, 2.6], "Zn45": [0.56, -0.81, 3.32], "O252": [3.28, -1.13, -0.7], "Al160": [-1.7, 2.05, -2.36], "O121": [-1.85, 1.89, 2.44], "Ga15": [1.91, -3.07, 2.46], "O88": [3.33, -2.82, 1.31], "O77": [0.49, -4.16, 2.07], "O100": [1.88, -2.27, 4.16], "Ga20": [2.49, 4.33, 3.54], "Zn49": [4.16, -4.87, 1.44], "O63": [3.08, -4.96, 3.06], "Zn52": [4.26, -4.49, 4.55]}}, "change of HSE06's formation energy in a cell of twice the area, eV": 0.05, "higher_forms_without_the_electronic_search": {"r²SCAN": [{"eV_higher": 0.09, "net_spin_moment_mu_B": 4, "new_bonds_angstrom": {"Ga15–O128": 2.09, "O89–Fe271": 2.31, "O92–Fe271": 2.08, "O93–Fe271": 1.89, "O97–Fe271": 2.35, "O128–Fe271": 2.16}}, {"eV_higher": 1.93, "net_spin_moment_mu_B": 0, "new_bonds_angstrom": {"O89–Fe271": 2.09, "O92–Fe271": 2.01, "O93–Fe271": 1.96, "O96–Fe271": 2.23, "O97–Fe271": 2.18, "O128–Fe271": 1.89}}]}}], "charges_tried_and_not_held": {"HSE06": {"+2": "the charge or a change of bonds went elsewhere in the stack", "−2": "an electron lay in the stack's own empty states, wholly or in part"}, "r²SCAN": {"+4": "a hole lay in the stack's own filled states, wholly or in part", "+2": "the charge or a change of bonds went elsewhere in the stack", "−2": "an electron lay in the stack's own empty states, wholly or in part"}}, "agreement_of_the_functionals": {"formation_energies_of_one_sign": "2 of 3"}, "run_times": ["r²SCAN relaxation in our DFT code, 27 runs (270 atoms): 71 to 1,712 s each on 16 vCPUs (AMD EPYC, AMD EPYC 9755, Intel Xeon, Intel Xeon 6975P-C).", "search of the defect's forms with the learned potential PET-MAD, 2 runs (270 atoms): 185 to 320 s each on 16 vCPUs (AMD EPYC).", "r²SCAN single point with a search for lower states in our DFT code (270 atoms): 135 s on 16 vCPUs (AMD EPYC).", "r²SCAN rough single points on the proposed forms in our DFT code, 4 runs (270 atoms): 74 to 167 s each on 16 vCPUs (AMD EPYC, AMD EPYC 9755, Intel Xeon 6975P-C).", "r²SCAN relaxation in our DFT code, 15 runs (270 atoms): 15 to 45 s each on one H100.", "relaxations with a learned potential, and not DFT, 6 runs (270 atoms): 5 to 18 s each on one shared H100.", "r²SCAN single point with a search for lower states in our DFT code, 3 runs (270 atoms): 19 to 37 s each on one H100.", "HSE06 relaxation in our DFT code (270 atoms): 19 s on one H200.", "HSE06 single point with a search for lower states in our DFT code (270 atoms): 35 s on one H200.", "HSE06 relaxation in our DFT code, 9 runs (270 to 540 atoms): 29 to 176 s each on one H100.", "HSE06 single point with a search for lower states in our DFT code, 6 runs (270 atoms): 70 to 202 s each on one H100.", "HISS single point with a search for lower states in our DFT code, 4 runs (270 atoms): 63 to 111 s each on one H100.", "TASK single point with a search for lower states in our DFT code, 3 runs (270 atoms): 19 to 25 s each on one H100.", "TASK single point with a search for lower states in our DFT code (270 atoms): 129 s on 16 vCPUs (AMD EPYC).", "HSE06 relaxation in our DFT code (540 atoms): 555 s on 60 vCPUs (Intel Xeon)."]}